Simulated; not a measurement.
{"series": "Knocking Al, kicked with one shared ligand, off bare Al(110), along the normal, after a modification (added Cl)", "what_changes": "the coverage, and with it the site", "about": "These values are gathered from the members' own records, and the series may have further members that aren't given here. A pair of members is compared in the methods that have both. The methods disagree on it if two put it in opposite orders, each by more than any stated margin, and it's otherwise too close to tell if one is within that margin. Signs are counted likewise. A percentage is null where the mean size is within the margin. Agreement between methods doesn't show that they're right.", "quantities": [{"quantity": "the least kick that takes it off, in eV", "methods_and_checks": ["Molecular dynamics in r²SCAN in VASP, on few k-points, with each threshold found to within 3%. Where surfaces are compared, each has one site, chosen for its few bonds to the host, and beside a foreign atom if any is. It needn't be the easiest site. A group's atoms all get the same velocity, and the threshold for a recoil of just one of them could be quite different. A sample was searched again in other functionals. Three thresholds in r²SCAN were checked against electron-beam damage. A threshold's largest part is the energy to free an atom, which was checked by 24 elements' cohesive energies, without zero-point or spin–orbit terms. In r²SCAN those are a mean of 0.36 eV (6%) off, and the differences between elements 0.51 eV (25%), of which 94% have the right sign. The three thresholds meet the marks that were set beforehand, but those differences miss theirs, of 20%, so a comparison between elemental solids is rough."], "members": [{"member": "4 in the cell, or 4.4 per nm²: AlCl from atom 57, with 9 bonds to Al and Cl", "note": "It probably has to squeeze past another atom.", "r²SCAN": 3.15}, {"member": "12 in the cell, or 13.3 per nm²: AlCl from atom 65, with 7 bonds to Al", "note": "Al₄Cl₁₀ leaves. Its own record lists doubts.", "r²SCAN": 5.88}]}, {"quantity": "the frozen removal energy, in eV", "methods_and_checks": ["In VASP, on few k-points. The energy to take the kicked atoms far away with every atom frozen, theirs and the slab's, as single points on the r²SCAN structure. The slab and the free atoms are each neutral, and each the lowest that a few starting spins led to. The other methods start from r²SCAN's electronic states, and only rVV10 has long-range dispersion. Nothing relaxes, so it's more than a desorption energy. It can't be measured."], "members": [{"member": "4 in the cell, or 4.4 per nm²: AlCl from atom 57, with 9 bonds to Al and Cl", "r²SCAN": 2.87, "r²SCAN+rVV10": 3.15, "PBEsol": 3.03, "RPBE": 1.99}, {"member": "12 in the cell, or 13.3 per nm²: AlCl from atom 65, with 7 bonds to Al", "note": "Its own record lists doubts.", "r²SCAN": 4.1, "r²SCAN+rVV10": 4.39, "PBEsol": 4.02, "RPBE": 3.04}], "agreement": {"margin": 0.1, "all methods": {"on_each_member's_sign": {"agree": 2, "disagree": 0}, "on_each_pair's_order": {"agree": 1, "disagree": 0}}, "r²SCAN+rVV10 against r²SCAN": {"on_each_member's_sign": {"agree": 2, "disagree": 0}, "on_each_pair's_order": {"agree": 1, "disagree": 0}, "mean_difference": 0.285, "mean_absolute_difference_as_percent_of_the_mean_size": 8.2, "mean_absolute_difference_in_changes_between_members_as_percent_of_their_mean_size": 0.8}, "PBEsol against r²SCAN": {"on_each_member's_sign": {"agree": 2, "disagree": 0}, "on_each_pair's_order": {"agree": 1, "disagree": 0}, "mean_difference": 0.04, "mean_absolute_difference_as_percent_of_the_mean_size": 3.4, "mean_absolute_difference_in_changes_between_members_as_percent_of_their_mean_size": 19.5}, "RPBE against r²SCAN": {"on_each_member's_sign": {"agree": 2, "disagree": 0}, "on_each_pair's_order": {"agree": 1, "disagree": 0}, "mean_difference": -0.97, "mean_absolute_difference_as_percent_of_the_mean_size": 27.8, "mean_absolute_difference_in_changes_between_members_as_percent_of_their_mean_size": 14.6}}}]}